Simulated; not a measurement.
{"formula": "Y4Sb2Te", "space_group": "I-42d", "property": "magnetic ground state among collinear orders", "method": {"name": "r²SCAN+rVV10", "program": "dft", "known_error": "On metals with no moment on V to Ni or in an f shell in our tests, it told rightly whether a magnet has a net moment or is an antiferromagnet in 4 of 7, gave moments to 7 of 18 that have no magnetic order, and made weak magnets' moments several times too large. Its competing phases and elements may have used any of our builds. Put on one zero, their energies agreed within 0.13 meV per atom in nine of ten, but about one magnetic run in fifty ended in another state."}, "notes": ["The moments are spins alone, and a site's is that within a sphere whose radius is about 0.4 of its atom's shortest bond.", "The values with spin–orbit coupling rest on a further run, with no atom moved and the spins started along c. All the others leave it out."], "caution": "Some of these results are doubtful; see the notes after them.", "values": {"magnetic_order": "ferromagnetic", "kind_of_order_is_decided_in_this_method": true, "net_moment_μB_per_formula_unit": 1.47, "magnetisation_T": 0.089, "site_moments_μB": {"Y": 0.17}, "spin_polarisation_at_fermi_level_percent": -24, "with_spin_orbit": {"sizes_of_spin_moments_μB": {"Y": 0.16}, "net_spin_moment_μB_per_formula_unit": 1.46}, "without_it_on_the_same_k_points": {"sizes_of_spin_moments_μB": {"Y": 0.17}, "net_spin_moment_μB_per_formula_unit": 1.46}, "list_of_orders": [{"order": "parallel spins", "energy_meV_per_magnetic_atom": 0}, {"order": "no moments", "energy_meV_per_magnetic_atom": 7.9}]}, "structure": {"cell": {"a": 9.143, "c": 9.162}, "sites": [["Y", "16e", 0.0732, 0.1774, 0.3046], ["Sb", "8d", 0.3726, 0.25, 0.125], ["Te", "4a", 0, 0, 0]], "relaxed_in": "r²SCAN+rVV10", "starting_structure": "a calculated one from the Alexandria database"}, "ground_state": {"method": "r²SCAN+rVV10", "program": "dft", "energy_above_hull_meV_per_atom": 69}, "notes_on_the_results": {"notes": ["By their coarse meshes of k-points, the list's energies can be several meV off.", "The polarisation is averaged over about 0.1 eV, and is negative since it favours the minority spin.", "The pairs that Te bridges at over 140° are Y–Te–Y at 6.05 Å (161°). DFT often gives a metal weak moments that the real one lacks, so this one's may not be real.", "This is the lowest state found from seven collinear starts. The list's distances and energies, per Y, are from rougher runs with fewer k-points, on the structure relaxed from parallel spins. With the two compared states relaxed and with the full k-points, the best other state lies 4.3 meV per Y higher."]}}